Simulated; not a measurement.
{"film": "amorphous Ga–Zn oxide (Ga:Zn = 1:1)", "defect": "one added F", "series": "Added F atoms in amorphous Ga–Zn oxide (Ga:Zn = 1:1), from site to site", "method": "Plane-wave PAW DFT in our DFT code, at the one k-point (¼, ¼, ¼) and at the film's own fixed lattice. r²SCAN found the structures, with the middle of a smooth cutoff at 330 eV in the searches and then at 540 eV. HSE06, DD-PBE0 and HISS are single points at those structures, at 510 eV. DD-PBE0 has 1/ε∞ = 0.306 of exact exchange, by the film's calculated ε∞, and HISS is a double range-separated hybrid. An even number of electrons was relaxed without spin, and then tested for a lower magnetic state in r²SCAN, but not in the hybrids. \"HSE06, relaxed\" is no single point, but has each structure converged again in HSE06. At each charge DFT relaxed starting structures about the site. Where a first round of those gave a form of the wanted sort, with an even number of electrons, a learned potential proposed more. The lowest form of that sort was taken, which needn't be the lowest in the cell. Where hops were searched, it then settled, step by step, into any lower minimum that it reaches with its charge kept, either over less than 0.2 eV or, if that minimum is no hop away, by a way no higher than its lowest hop. The film wasn't annealed about it. Only the ion F⁻ was searched, between the film's atoms or in the place of an O that it pushes out. The first starts lay within about 3.5 Å of the chosen O, and were followed wherever they relaxed to. A formation energy has the Fermi level at the same method's conduction edge, counts F from ½F₂ at rest, and has Kumagai and Oba's correction for a charge's images. The edges are from a 2×2×2 mesh through Γ. Electrons that spread over more than a quarter of the atoms are the band's, and give no value. Atoms' charges and spins, lengths and harmonic wavenumbers are r²SCAN's, the last with all but the defect's own atoms held. A free energy adds the ideal gases, those atoms' modes and an O₂'s spin states, less the chosen O's three modes for each O of the film that those atoms include or replace, and no other change in the film's vibrations or edges. To see whether the glass itself had relaxed, each of r²SCAN's forms was undone and relaxed, which can miss a gain. A form one hop away wasn't, and may include one. It's the end of a hop that was recorded, and others may end lower. In, Ga and Zn count as bonded to O, F or N within 2.65, 2.35 and 2.5 Å, and to Cl within 0.35 more. Two anions are bonded within 2.1 Å, or 2.3 with Cl. A metal's count of O leaves out an added O₂. Its bond to O is broken or made if it passes that length by 0.15 Å on both sides. Coordinates are in Å from the middle of the defect's anions, or from the O that has most of a lone hole, as are a form's distances to the chosen site and to other forms. The film's change leaves out any atom that is added or taken out, with its bonds.", "film's_making": "The film is modelled by 8 cubic, periodic and stoichiometric cells of 162 atoms, with no surface and no hydrogen of their own. A learned potential cooled each from a melt, at 10 K/ps from 1,900 to 700 K, at no pressure. r²SCAN relaxed the cells to zero pressure, though a cube keeps a shear stress of about 1 GPa, and aged them: it put a vacancy (neutral, and +2) or a proton at each O, or a hydride beside each metal atom, relaxed, undid that and relaxed again, and kept any form that was over 0.04 eV lower with no O–O or metal–metal bond. A wider search can still find lower ones. A sputtered or ALD film isn't made so, and its structure may differ.", "known_errors": "At 30 sites of ten such defects in three compositions, r²SCAN's search was repeated with up to twice the starts and other random shakes. Of their 55 forms, 51 kept their energy within 0.05 eV. The other four differed by 0.3 to 0.5 eV (20 to 35% of r²SCAN's mean gap), two each way, so a search can miss a lower form. In cells four times as large, relaxed again in r²SCAN at the lower cutoff and with no new search, 55 formation energies moved by 0.13 eV, and 39 levels by 0.12 (root mean squares; both about 9% of that gap). Those of charged added O, of two holes and of two trapped electrons moved by up to 0.5. At the same structures, 16 r²SCAN levels differed in VASP by 0.04 eV, and 47 formation energies by 0.08 (root mean squares; 3 and 6% of that gap).", "lab_check": "No energy or level of this defect in an amorphous film was compared with a measurement, so those and their trends with composition are unchecked. In crystals, the enthalpies of making ZnF₂ and GaF₃ from their metals' oxides and F₂, with O₂ given off, were compared with measured ones, at 298 K and with r²SCAN's harmonic modes. HSE06's were 2.5% off (0.05 eV for each F; a root mean square), within our bar of 0.2 eV, r²SCAN's and DD-PBE0's 3%, and HISS's 6%. HSE06's gap of amorphous InGaZnO₄ is 21% under measured ones, and DD-PBE0's and HISS's are 8 to 9% over.", "cell": {"atoms": "Ga36 Zn36 O90", "side_Å": 12.65, "film's_density_g/cm³": 5.17}, "site": "cell 8, site 98, an O that was chosen at random, apart from its cell's others", "cell's_gap_eV": {"r²SCAN": 1.34, "HSE06": 2.56, "DD-PBE0": 3.82, "HISS": 3.46, "HSE06, relaxed": 2.6}, "calculated_static_permittivity_in_the_correction": 10.8, "charges": [{"charge": "−1", "starting_structures": "45", "it_is": "a fluoride ion", "its_anions": [{"atom": "F", "its_metals_(and_how_many_O_each_has)": "Zn at 1.96 Å (3 O), Ga at 1.98 Å (4 O), Zn at 2.22 Å (4 O)", "Bader_charge_e": -0.79}], "from_the_chosen_site_Å": 3.09, "film's_change": {"furthest_move": "O by 0.60 Å", "move_over_0.5_Å": "1 O"}, "atoms_within_3.5_Å_xyz": "F 0.00 0.00 0.00; Zn -0.44 -1.91 -0.06; Ga -0.68 0.65 1.75; Zn -1.30 1.41 -1.12; O 0.98 1.61 1.66; O -2.23 1.12 0.75; O -0.41 -1.12 2.33; O 0.25 1.22 -2.32; O 0.24 -1.91 -1.87; Ga -0.28 -0.46 -2.84; O -1.97 -0.11 -2.22; O -2.37 -1.99 0.25; Zn 2.39 0.32 2.01; O 2.52 -1.54 1.26", "its_own_atoms'_wavenumbers_cm⁻¹": [409, 362, 240], "formation_energy_eV": {"r²SCAN": -3.15, "HSE06": -3.18, "DD-PBE0": -3.81, "HISS": -3.87, "HSE06, relaxed": -3.19}, "of_which_the_images'_correction_in_r²SCAN_eV": 0.13, "to_add_for_a_free_energy_eV": {"against": "1 bar of F₂", "100 °C": 0.34, "250 °C": 0.47}}], "note_on_the_runs": "A run of rough relaxations has up to four, with the time of all and the steps of the longest.", "run_times": ["rough r²SCAN relaxations of a search, in our DFT code, 14 runs (162 to 163 atoms): 56 to 900 s each on 4 vCPUs (AMD EPYC, Intel Xeon).", "relaxations with a learned potential, and not DFT (163 atoms): 6 s on one shared H100.", "r²SCAN relaxation and single point, in our DFT code, 2 runs (162 to 163 atoms): 194 to 336 s each on 8 vCPUs (AMD EPYC, Intel Xeon).", "single points in HSE06, DD-PBE0, HISS, with the search for lower states, in our DFT code, 2 runs (162 to 163 atoms): 40 to 63 s each on one H100.", "HSE06 relaxation and single point, in our DFT code, 2 runs (162 to 163 atoms): 25 to 27 s each on one H100.", "r²SCAN force constants by finite differences, in our DFT code, 2 runs (162 to 163 atoms): 182 to 185 s each on 8 vCPUs (AMD EPYC).", "the molecule F₂ in each method, with its modes, in our DFT code (2 atoms): 326 s on 8 vCPUs (Intel Xeon).", "single points in r²SCAN, HSE06, DD-PBE0, HISS, with the search for lower states, in our DFT code (162 atoms): 129 s on one H100.", "single points in HSE06, with the search for lower states, in our DFT code (162 atoms): 43 s on one H100."]}